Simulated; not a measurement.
{"formula": "LiH", "space_group": "Fm-3m", "property": "the volume at which its energy is least, and the bulk modulus", "method": {"name": "AFQMC on the volume, starting from the crystal as relaxed in r²SCAN", "program": "Our DFT code; VASP 6.6.1", "by_quantity": ["volume: AFQMC; in a supercell of 32 atoms, carried to the infinite crystal by the RPA"], "in_general": "Auxiliary-field quantum Monte Carlo (AFQMC), without a constraint, in a supercell of up to 168 electrons, carried to the infinite crystal by Hartree–Fock and the random-phase approximation (RPA). It takes three volumes, without vibrations. For twelve simple crystals its volumes lay 0.9% above the measurements in Goldzak et al. (2022) on average, and r²SCAN's 1.2%. Its bulk moduli missed by 2% (at most 8%), and r²SCAN's by 3%. Our DFT code does the random walk, with harder atomic datasets than a ground state's, at their own cutoff. VASP gives Hartree–Fock and the RPA. Our own scripts choose the supercells, extrapolate in the basis and the k-mesh, and add the parts.", "caveats": ["Our DFT code calculated the energy by auxiliary-field quantum Monte Carlo (AFQMC) at 7.27, 8.04 and 8.88 Å³ per atom, in a supercell of 32 atoms at one k-point, with a basis made from PBEsol's orbitals. VASP carried it to the infinite crystal by the random-phase approximation (RPA) on Hartree–Fock orbitals.", "The errors are judged from the walk's noise, and from our tests on other crystals against measurements and in larger supercells."]}, "notes": ["Our DFT code calculated the energy by auxiliary-field quantum Monte Carlo (AFQMC) at 7.27, 8.04 and 8.88 Å³ per atom, in a supercell of 32 atoms at one k-point, with a basis made from PBEsol's orbitals. VASP carried it to the infinite crystal by the random-phase approximation (RPA) on Hartree–Fock orbitals.", "The errors are judged from the walk's noise, and from our tests on other crystals against measurements and in larger supercells. The curve's shape is r²SCAN's: the volume takes only its slope from AFQMC, and the bulk modulus its curvature too."], "structure": {"cell": {"a": 4.006}, "sites": [["Li", "4a", 0, 0, 0], ["H", "4b", 0.5, 0.5, 0.5]], "relaxed_in": "r²SCAN", "starting_structure": "a measured one, of the deuterated compound, from the Crystallography Open Database"}, "values": {"volume_by_AFQMC_in_Å³_per_atom": 8.05, "correction_by_AFQMC_to_the_volume_in_%": 0.1, "bulk_modulus_by_AFQMC_in_GPa": null}, "notes_on_the_results": {"notes": ["Volume by AFQMC: 8.05 ± 0.16 Å³ per atom, with the atoms at rest, which is 0.1% larger than r²SCAN's 8.04. That makes a = 4.008 ± 0.027 Å. The difference is no more than the error, so it doesn't settle which volume is the larger.", "Bulk modulus by AFQMC: no value, since its error is over 15%. The three energies give 34 ± 6 GPa, which is too unsure to count as a value.", "From the smallest volume to the largest, AFQMC's energy changes by −1 meV per atom, and r²SCAN's by −1. Of AFQMC's, Hartree–Fock gives −33, the RPA's correlation 35 and the walk −4.", "Found in the same way, and set against r²SCAN's, the volume with Hartree–Fock alone is over 5% larger, and with the RPA on Hartree–Fock orbitals it is about 1% smaller."], "on_the_method": {"uncertainty_of_the_calculation": {"volume": "0.16 Å³ per atom"}}}, "run_times": {"this_calculation": ["Our DFT code, PBEsol ground state (2 atoms, 6×6×6 k-mesh): 1 s on 4 vCPUs (Intel Xeon).", "Our DFT code, r²SCAN relaxation in a fixed cell, 3 runs (2 atoms, 13×13×13 k-mesh, 1 step): 1 to 3 s each on 4 vCPUs (Intel Xeon), summing to 6 s.", "Our DFT code, free-projection AFQMC energy with its PBEsol orbitals, 3 runs (32 atoms, 1 k-point, 32 correlated electrons, 104 orbitals): from 4.4 min (statistical error of 0.1 meV per atom) to 4.5 min (statistical error of 0.2 meV per atom) on 16 vCPUs (Intel Xeon), summing to 13 min."]}}